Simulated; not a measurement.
{"formula": "Ti6Ir5Cu", "space_group": "Cmmm", "property": "Mössbauer parameters", "of": {"nucleus": "193Ir"}, "method": {"name": "r²SCAN", "program": "dft", "known_error": "These runs use's own PAW data, which differ from the ground state's."}, "notes": ["Spin–orbit coupling is left out, which can move the gradients at and beside Ir. In our tests it moved some heavy elements' by next to nothing, and Bi's in Bi₂Se₃ by over half."], "structure": {"cell": {"a": 4.165, "b": 12.491, "c": 6.8}, "sites": [["Ti", "4k", 0, 0, 0.2536], ["Ti", "8n", 0, 0.3341, 0.2502], ["Ir", "2b", 0.5, 0, 0], ["Ir", "4i", 0, 0.168, 0], ["Ir", "4j", 0, 0.1636, 0.5], ["Cu", "2c", 0.5, 0, 0.5]], "relaxed_in": "r²SCAN", "starting_structure": "a calculated one from the Alexandria database"}, "values": {"sites": {"Ir1": {"isomer_shift_mm_per_s": 1.49, "quadrupole_splitting_mm_per_s": -0.79, "Vzz_1e21_V_per_m2": -5.07, "asymmetry": 0.24, "Vzz_axis": "along c"}, "Ir2": {"isomer_shift_mm_per_s": 1.29, "quadrupole_splitting_mm_per_s": 1.85, "Vzz_1e21_V_per_m2": 12.0, "asymmetry": 0.06, "Vzz_axis": "along c"}, "Ir3": {"isomer_shift_mm_per_s": 1.87, "quadrupole_splitting_mm_per_s": 1.09, "Vzz_1e21_V_per_m2": 6.99, "asymmetry": 0.23, "Vzz_axis": "along c"}}, "mean_isomer_shift_mm_per_s": 1.56}, "ground_state": {"method": "r²SCAN", "program": "dft", "energy_above_hull_meV_per_atom": 22, "magnetic_order": "none"}, "notes_on_the_results": {"notes": ["The parameters are for atoms at rest. Velocities are for the γ ray of 73 keV. The splitting has the sign of eQVzz, for the ground level's tabulated quadrupole moment Q of +751 mb (Stone, IAEA, INDC(NDS)-0833, 2021). A site's number counts its element's sites in the structure's order.", "By Löwdin's projections in the DFT code, Ir1's d orbitals hold 7.96 electrons, and dxy + dx²−y² − (dxz + dyz)/2 − dz² is −0.01, with z along the axis of Vzz; Ir2's d orbitals hold 8.02 electrons, and dxy + dx²−y² − (dxz + dyz)/2 − dz² is −0.08, with z along the axis of Vzz; Ir3's d orbitals hold 8.01 electrons, and dxy + dx²−y² − (dxz + dyz)/2 − dz² is −0.09, with z along the axis of Vzz. These counts move charge from anions to cations, so they compare only between sites with like neighbours, and to about 0.03 electron. A positive imbalance makes Vzz more positive, but uneven p orbitals, which aren't counted, often outweigh it.", "The isomer shift is against Ir metal, from the density at the nucleus by a straight line that is fitted to the measured shifts of 7 sites. So few sites make the known error itself unsure, and five of them are complex ions, which we calculated in salts of our own choice."]}, "run_times": {"this_property": ["r²SCAN single point with electric field gradients (12 atoms, 1,050 k-points): 73 s on 4 vCPUs (Intel Xeon).", "r²SCAN single point with electric field gradients on a coarser k-mesh as a check (12 atoms, 480 k-points): 36 s on 4 vCPUs (Intel Xeon).", "r²SCAN single point (12 atoms, 480 k-points): 52 s on 4 vCPUs (AMD EPYC).", "Together these used 11 vCPU-minutes."]}}